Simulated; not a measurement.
{"formula": "TlBiOSe", "space_group": "P4/nmm", "property": "relaxed structure and formation energy", "method": {"name": "r²SCAN+rVV10", "program": "dft", "known_error": "On layered crystals in our tests, it missed measured formation enthalpies by 0.08 eV per atom and volumes by 1.9% on average. Its competing phases and elements may have used any of our builds. Put on one zero, their energies agreed within 0.13 meV per atom in nine of ten, but about one magnetic run in fifty ended in another state."}, "notes": ["The values with spin–orbit coupling rest on a further run, with no atom moved. All the others leave it out. In our tests on four compounds of Pb, formation energies lay 0.12 eV per atom below measured enthalpies on average without the coupling, and 0.03 below with it.", "The hull is built from a list of measured and predicted phases of these elements, in the same method. Most of those were relaxed by a learned potential and then loosely by DFT, which in a few left the potential's cell as it was.", "Without spin–orbit coupling, which lowers free atoms of Tl, Pb, Bi and Po, the cohesive energy is too high.", "Our list of phases has no other structure of this formula, so none was compared.", "Without spin–orbit coupling, the gap in r²SCAN+rVV10 of a compound of Pb, Bi or Po can be far wider than the real one, as it is in PbTe and Bi₂Te₃.", "With spin–orbit coupling a gap in r²SCAN+rVV10 is usually too narrow, so it needn't be nearer the real one than the gap without."], "caution": "Some of these results are doubtful; see the notes after them.", "values": {"formation_energy_eV_per_atom": -0.832, "energy_above_hull_meV_per_atom": 24, "cohesive_energy_eV_per_atom": 3.44, "band_gap_eV": 0.66, "gap_is_direct": false, "least_direct_gap_eV": 1.02, "density_g_per_cm3": 9.32, "volume_Å3_per_atom": 22.64, "magnetic_order": "none", "formation_energy_with_spin_orbit_eV_per_atom": -0.696, "band_gap_with_spin_orbit_eV": 0.47, "least_direct_gap_with_spin_orbit_eV": 0.76, "dimensions_of_bonding": 2, "is_polar": false, "nearest_neighbours_Å": {"Bi–O": 2.31, "Tl–Se": 3.2}, "neighbours": {"Tl": "4 Se at 3.20 Å, 1 Bi at 3.49 Å and 8 Tl (4 at 3.80 and 4 at 3.86 Å)", "Bi": "4 O at 2.31 Å, 4 Se at 3.29 Å and 1 Tl at 3.49 Å", "O": "4 Bi at 2.31 Å", "Se": "4 Tl at 3.20 Å and 4 Bi at 3.29 Å"}, "shortest_distances_of_other_pairs_Å": {"Bi–Bi": 3.72}, "lowest_mixture_of_other_formulas": [{"formula": "Bi2O2Se", "space_group": "I4/mmm", "share_of_atoms": 0.625, "formation_energy_eV_per_atom": -1.115, "structure_is_from": "the Materials Project"}, {"formula": "Tl2Se", "space_group": "P3", "share_of_atoms": 0.375, "formation_energy_eV_per_atom": -0.424, "structure_is_by_analogy": true}], "energy_above_that_mixture_meV_per_atom": 24}, "structure": {"origin_choice": 2, "cell": {"a": 3.863, "c": 12.134}, "sites": [["Tl", "2c", 0.25, 0.25, 0.3914], ["Bi", "2c", 0.25, 0.25, 0.1041], ["O", "2a", 0.75, 0.25, 0], ["Se", "2c", 0.25, 0.25, 0.7455]], "relaxed_in": "r²SCAN+rVV10", "before_relaxation": {"source": "a calculated one from the Open Quantum Materials Database", "space_group": "C2/m", "cell": {"a": 5.554, "b": 5.506, "c": 12.304, "beta": 94.31}, "sites": [["Tl", "4i", 0.2371, 0, 0.6105], ["Bi", "4i", 0.2294, 0, 0.8959], ["O", "4g", 0, 0.2489, 0], ["Se", "4i", 0.2716, 0, 0.254]]}}, "notes_on_the_results": {"notes": ["DFT reaches this structure both by itself and after a learned potential has taken the relaxation's first steps. No distortion of lower symmetry was looked for, except any that an order of spins or orbitals brings, so the crystal may be unstable against one.", "With a gap as narrow as this crystal's, r²SCAN+rVV10 can put the wrong valley lowest, as it does in Ge.", "The crystal's relaxation began in space group C2/m with 8 atoms in the primitive cell, and ended within 0.03 Å of the higher symmetry of space group P4/nmm.", "Through its 4 Se, Tl shares a face with 1 Bi, edges with 4 Tl and 4 Bi, and corners with 4 Tl (Tl–Se–Tl 117°) and 4 Bi. Through its 4 O and 4 Se, Bi shares faces with 1 Tl and 4 Bi, edges with 4 Tl and 4 Bi, and corners with 4 Tl and 4 Bi.", "The strongest bonds, judged by their lengths, form layers, and the shortest contact between those is Tl–Tl at 3.80 Å.", "The formation energy is relative to hcp Tl, rhombohedral Bi, O₂ molecules and trigonal Se.", "No moments survive from a start with parallel spins.", "The band gap is indirect, from a point near k = (0.14, 0.14, 0) to M. The least direct gap lies at a point near k = (0, 0, 0.22). Here k is in the reciprocal axes of the conventional cell.", "Spin–orbit coupling changes the gap by at most a third, and on average narrows the direct gaps by under a third of the least one, so the bands are taken not to be inverted by it."]}, "run_times": {"relaxation_and_ground_state": ["The learned potential PET-MAD, first guess at the structure, which DFT may not use (8 atoms): 9 s on 4 vCPUs (AMD EPYC).", "r²SCAN+rVV10 single point, 3 runs (8 atoms): from 11 s (64 k-points) to 16 s (50 k-points, spin-polarised) on 4 vCPUs (Intel Xeon), summing to 39 s.", "r²SCAN+rVV10 relaxation, 3 runs (8 atoms): from 6 s (120 k-points, 2 steps) to 17 s (120 k-points, 8 steps) on 16 vCPUs (Intel Xeon), summing to 34 s.", "r²SCAN+rVV10 relaxation, 2 runs (8 atoms, 50 k-points): 12 s (4 steps) and 20 s (6 steps) on 4 vCPUs (Intel Xeon).", "r²SCAN+rVV10 single point with band energies (8 atoms, 128 k-points, bands at 183 k-points): 10 s on 16 vCPUs (Intel Xeon).", "r²SCAN+rVV10 single point with band energies, 2 runs (8 atoms, 128 k-points): 8 s (bands at 10 k-points) and 23 s (bands at 48 k-points) on 4 vCPUs (Intel Xeon).", "r²SCAN+rVV10+SOC single point with band energies, 2 runs (8 atoms, 64 k-points): 10 s (with a search for the band edges over many further k-points) and 11 s (bands at 11 k-points) on 16 vCPUs (Intel Xeon).", "Together these used 25 vCPU-minutes."]}}